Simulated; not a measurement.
{"formula": "MoRu4Al3", "space_group": "P4/mmm", "property": "orbital make-up of the electronic states", "method": {"name": "r²SCAN, with Löwdin's projections of the states", "program": "our DFT code", "known_error": "In our tests on 61 crystals, our DFT code and VASP agreed within 0.05 eV on a centre and 1 point on a share nine times in ten, but another choice of orbitals often changes a share by 10 to 60% of itself, and typically moves a centre by 0.1 eV, or by 0.3 for an early metal's d and 0.7 for a metal's p."}, "notes": ["Our DFT code projects the states on free atoms' orbitals, made orthogonal by Löwdin's method, and our own script averages over energy, so counts and shares are approximate.", "A shell's centre is the mean energy of the middle 80% of its filled states, over all its element's atoms, and its marks are the means around their 10% and 90% points. Its count includes its share of the bonds, so a formally empty shell has one too.", "Energies are from the Fermi level, and states are counted down to −12 eV, or −17 for Mo 4d and Al 3p. A shell may have gaps between its marks, so its centre is a mean and needn't be a level. Weight in a distant band can pull a mark far out, and the centre too.", "Densities of states are of both spins, and are converged to about 5%, except beside narrow peaks and in dips. Those at the Fermi level are averaged over about 0.1 eV, so beside a steep edge they take in its tail.", "The rest of the states lies in shells that aren't named, such as most elements' outer s, or in no orbital, as between the atoms. Most metals' empty p shells aren't projected on, so their neighbours' counts and shares take in part of that weight."], "structure": {"cell": {"a": 4.255, "c": 6.025}, "sites": [["Mo", "1a", 0, 0, 0], ["Ru", "4i", 0, 0.5, 0.2513], ["Al", "1b", 0, 0, 0.5], ["Al", "1c", 0.5, 0.5, 0], ["Al", "1d", 0.5, 0.5, 0.5]], "relaxed_in": "r²SCAN", "starting_structure": "a calculated one from the Alexandria database"}, "values": {"filled_shells": {"Mo 4d": {"electrons_per_atom": 4.9, "centre_eV": -3.67, "lower_mark_eV": -5.6, "upper_mark_eV": -1.5}, "Ru 4d": {"electrons_per_atom": 7.5, "centre_eV": -2.52, "lower_mark_eV": -5.0, "upper_mark_eV": -0.7}, "Al 3p": {"electrons_per_atom": 2.0, "centre_eV": -3.75, "lower_mark_eV": -6.8, "upper_mark_eV": -1.2}}, "states_at_the_fermi_level_per_eV_per_atom": 0.32, "mean_states_per_eV_per_atom_in_ranges_from_the_fermi_level": {"−1.5 to 0 eV": 0.96, "−0.3 to 0 eV": 0.48, "0 to 0.3 eV": 0.24, "0 to 1.5 eV": 0.51}, "shares_at_the_fermi_level_percent": {"Ru 4d": 63, "Mo 4d": 15, "Al 3p": 11, "the rest": 11}, "states_at_the_fermi_level_per_eV_per_atom_of_its_element": {"Mo 4d": 0.39, "Ru 4d": 0.41, "Al 3p": 0.097}}, "ground_state": {"method": "r²SCAN", "program": "our DFT code", "energy_above_hull_meV_per_atom": 0, "magnetic_order": "none"}, "notes_on_the_results": {"notes": ["Within 1.5 eV of the Fermi level the density of states, per eV and atom and averaged over about 0.1 eV, is highest (1.85) at +1.40 eV. Within 1.5 eV of the Fermi level it is lowest (0.18) at +0.60 eV."]}, "run_times": {"this_property": ["Our DFT code, r²SCAN single point with density of states (8 atoms, 384 k-points, 2,816-point k-mesh for the density of states): 10 s on 16 vCPUs (AMD EPYC)."]}}